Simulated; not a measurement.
{"formula": "La2Pd3Zn4In", "space_group": "P-4m2", "property": "optical response and colour of a metal", "method": {"name": "r²SCAN", "program": "dft", "known_error": "In our tests on 21 metals, its reflectance near 633 nm missed the measured one by 4 percentage points in the median, but by 19 to 28 in copper, TiN and AuAl₂, and in an earlier test by 38 in VN."}, "notes": ["The spectrum is that of independent particles, without local fields or spin–orbit coupling. The free electrons' damping isn't calculated, but taken as 0.1 eV. The transitions between bands are smeared by 0.1 eV, and their lifetimes, which would smooth peaks and dips, are left out.", "A reflectance is a flat surface's at normal incidence, and the colour is that of its mirror reflection in daylight. They and ε are means over polarisations. The film is free-standing and has that mean ε, and the sunlight is AM1.5G. The sphere is far smaller than the wavelength, and a value for a range is a mean over photon energy.", "r²SCAN misplaces the f levels of La, so the transitions from or to them are unreliable.", "The lowest plasmon is taken as the first energy at which ε₁ rises through zero with an ε₂ under 2, or under 5 if that zero is sharp. The strongest peak of energy loss can lie far higher. Over 8 eV ε₁ often grazes zero, so the plasmon can be many eV wide, and another zero could have counted. Its energy hasn't been tested against measurement."], "values": {"unscreened_plasma_energy_of_free_electrons_eV": 4.43, "least_unscreened_plasma_energy_over_polarisations_eV": 3.12, "polarisation_of_plasmon_and_onset": "across c", "lowest_plasmon_eV": 12.08, "interband_onset_eV": null, "reflectance_percent": {"450 nm": 51, "550 nm": 57, "633 nm": 62, "650 nm": 64}, "permittivity_at_633_nm": {"ε1": -7.8, "ε2": 12}, "interband_ε2": {"0.5 eV": 93, "0.75 eV": 56, "1 eV": 37, "1.25 eV": 28, "1.5 eV": 19, "2 eV": 12, "3 eV": 8.6, "5 eV": 5.7}, "plasmonic_quality_−ε1/ε2_at_633_nm": 0.63, "colour_CIELAB": {"L*": 80, "a*": 1, "b*": 6, "C*": 7}, "sunlight_absorbed_by_an_opaque_piece_percent": 33, "daylight_through_a_10_nm_film_percent": 34, "width_of_hyperbolic_range_eV": 0.0, "absorption_of_a_small_sphere_in_water_um2_per_um3": {"400 to 700 nm": 24, "700 to 1350 nm": 4.5}, "mean_interband_ε2_from_800_to_2500_nm": 42}, "structure": {"cell": {"a": 4.208, "c": 11.334}, "sites": [["La", "2g", 0, 0.5, 0.2602], ["Pd", "1a", 0, 0, 0], ["Pd", "2g", 0, 0.5, 0.6307], ["Zn", "1c", 0.5, 0.5, 0.5], ["Zn", "1d", 0, 0, 0.5], ["Zn", "2g", 0, 0.5, 0.8559], ["In", "1b", 0.5, 0.5, 0]], "relaxed_in": "r²SCAN", "starting_structure": "a calculated one from the Alexandria database"}, "ground_state": {"method": "r²SCAN", "program": "dft", "energy_above_hull_meV_per_atom": 56, "magnetic_order": "none"}, "notes_on_the_results": {"notes": ["The free electrons' plasma energy is 4.43 eV (5.0 across c and 3.1 along c). The plasmon is given for light polarised across c, where the crystal conducts best. With the transitions between bands, the lowest plasmon lies at 12.08 eV, where that polarisation's ε₁ rises through zero and ε₂, with the free electrons' part, is 1.0.", "For light polarised across c, the ε₂ of the transitions between bands is already over 1 at 0.3 eV, the lowest energy that is looked at, so no onset is given. A clear window, in which it stays under 1 just above the plasmon, is looked for only where the plasmon lies under 5 eV.", "At 633 nm, depending on the polarisation, it reflects 61% across c and 64% along c, a contrast of 3 points.", "The absorption of a small sphere of it in water has no strong, clear peak between 0.5 and 5 eV, but rises to 80 μm² per μm³ by 5 eV. The sphere's plasmon needs ε₁ near −3.5 and a small ε₂.", "From 2.90 eV to 3.47 eV, ε₁ is negative for one polarisation and positive for another. But to count as hyperbolic it has to be larger in size than ε₂ in both, and no such range is 0.05 eV wide. Within that stretch it comes nearest at 3.24 eV, where ε is −2.6 + 8.2i across c and 1.2 + 9.6i along c."]}, "run_times": {"this_property": ["r²SCAN single point with independent-particle optics (10 atoms, 300 k-points, 75-point k-mesh for the optics, 170 bands, k·p interpolation between the k-points): 2.0 min on 4 vCPUs (AMD EPYC)."]}}